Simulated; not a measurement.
{"formula": "LaCe2Cu4Si4", "space_group": "Immm", "property": "plasma frequency and Fermi velocity", "method": {"name": "r²SCAN", "program": "The DFT code and BoltzTraP2 26.3.1", "known_error": "In our tests on 28 metals, its plasma frequencies missed the measured ones by 13% in the median and were mostly too high, most of all in the magnets Fe and FeSn, at 1.7 and 2.6 times the measured."}, "notes": ["BoltzTraP2 interpolated the bands from 8714 irreducible k-points. The sums over the Fermi surface are at 300 K, without spin–orbit coupling. The plasma frequency is Drude's, unscreened. All electrons are taken to have one mean free path λ, which isn't calculated. Correlations that make electrons heavier are left out.", "These are the figures of the magnetic order that is given, and can change much with that order.", "Where Ce's 4f states lie at the Fermi level, their correlation can make the real velocity and plasma frequency far lower.", "The remaining notes are on the crystal's structure and ground state.", "r²SCAN leaves the 4f electron of trivalent Ce at the Fermi level, which can make an insulator a metal. A partly filled 4f shell has several states in r²SCAN, and a calculation can end in one that is up to 0.1 eV per atom above the lowest.", "r²SCAN can give a metal moments that are too large, or that the real one lacks, and can choose the wrong order."], "values": {"plasma_frequency_eV": 2.11, "rms_fermi_velocity_1e5_m_per_s": 2.27, "resistivity_times_mean_free_path_1e-16_ohm_m2": 29.8, "lowest_plasma_frequency_eV": 1.74, "highest_plasma_frequency_eV": 2.38, "resistivity_times_mean_free_path_along_best_axis_1e-16_ohm_m2": 26.0, "resistivity_times_mean_free_path_along_worst_axis_1e-16_ohm_m2": 40.5}, "structure": {"cell": {"a": 4.157, "b": 4.204, "c": 23.723}, "sites": [["La", "2a", 0, 0, 0], ["Ce", "4j", 0.5, 0, 0.1527], ["Cu", "4i", 0, 0, 0.2496], ["Cu", "4j", 0.5, 0, 0.4019], ["Si", "4i", 0, 0, 0.4484], ["Si", "4j", 0.5, 0, 0.3032]], "relaxed_in": "r²SCAN", "starting_structure": "a calculated one from the Open Quantum Materials Database"}, "ground_state": {"method": "r²SCAN", "program": "dft", "energy_above_hull_meV_per_atom": 0, "magnetic_order": "antiferromagnetic"}, "notes_on_the_results": {"notes": ["The plasma frequency is 2.38 eV along a, 2.17 along b and 1.74 along c, with a root mean square of 2.11. On their own k-mesh, these sums have 0.62 states per eV and atom at the Fermi level.", "The resistivity times λ is 26.0 × 10⁻¹⁶ Ω m² along a, 26.7 along b and 40.5 along c, with a harmonic mean of 29.8."]}, "run_times": {"this_property": ["r²SCAN single point with band energies, 51 runs (22 atoms, 240 k-points, spin-polarised): from 2.2 min (bands at 72 k-points) to 17 min (bands at 311 k-points) on 16 vCPUs, summing to 4.2 h.", "BoltzTraP2, band interpolation and Boltzmann transport, 4 runs (22 atoms, 22 bands): from 3 s (72 irreducible k-points) to 8 s (1,083 irreducible k-points) on 4 vCPUs (Intel Xeon), summing to 19 s.", "BoltzTraP2, band interpolation and Boltzmann transport, 2 runs (22 atoms, 22 bands): 27 s (3,174 irreducible k-points) and 3.9 min (8,714 irreducible k-points) on 32 vCPUs (AMD EPYC).", "Together these used 70 vCPU-hours."]}}